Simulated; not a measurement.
{"property": "formation energy and charge levels of a defect in a 2D semiconductor or insulator", "host": "monolayer PtSe₂ (1T)", "formula": "PtSe2", "defect": "a vacancy on a site of Se beside a vacancy on a site of Se across the layer", "symbol": "v_Se–v_Se(across)", "series": ["Atoms on a site of Se, beside a vacancy on a site of Se across the layer, in monolayer PtSe₂, with what is put in changing", "Monolayers with a vacancy on the site of an anion beside a vacancy on the site of an anion across the layer, with the host changing"], "method": "Plane-wave PAW DFT in our DFT code, on a free-standing monolayer that repeats only in its plane, with no symmetry and no vibrations. r²SCAN+rVV10 made 68 rough relaxations in a cell of 36 sites at one k-point, from different sites, remade bonds, random moves and net spins, and from the lowest neutral shapes among 120 relaxations in the learned potential PET-MAD and in another. r²SCAN+rVV10 relaxed the lowest few at each charge in the main cell of 75 sites at Γ, and HSE06, which has no dispersion here, relaxed the lowest few of those, and each charge's shape at the next. r²SCAN+rVV10 also tried HSE06's lowest. rev-vdW-DF2 relaxed only r²SCAN+rVV10's lowest, or failing that HSE06's. Each of these three functionals has its own lattice, which is held. Forces were brought under 0.025 eV/Å. The charges from −2 to +2 were tried. The screened hybrid is a single point on HSE06's structure. It is r²SCAN with a share of exact exchange that follows the sheet's calculated screening, from 6% at short range to 100% at long range. Spin–orbit coupling is only in the values that name it, which are single points with any moment along the normal. Each listed charge's lowest state in the main cell was tested by our DFT code's search for lower electronic states. A charged cell is corrected to a lone defect by our own form of the dielectric-slab correction (after Komsa and others, Phys. Rev. X 4, 031044), with r²SCAN+rVV10's static polarisabilities and the far atoms' potentials. The large cell has 192 sites.", "lab_check_and_known_error": "This kind missed its lab check for levels, sites and ionisation energies, and passed it for the type of doping. The levels were measured by tunnelling in Mo and W dichalcogenides on substrates, while these sheets are free, and are themselves uncertain by 0.1 to 0.35 eV. With spin–orbit shifts added, HSE06's one-electron levels missed 21 measured depths by 0.30 eV on average (14% of the gap, against a mark of 10%), mostly by being shallower, and ordered 87% of clearly different pairs rightly. Its charge transition levels missed 12 by 0.29 eV (15%), the screened hybrid's by 0.27 (14%), and both ordered only 55% rightly. HSE06 had the measured type of doping in 24 of 26 cases, and the site, shape or spin in 10 of 14, some of them measured on thicker crystals, and two hosts' ionisation energies missed by 3% on average. Before doubtful measurements were set aside those were 25 of 29, 10 of 15 and, for three hosts, 6%. No formation energy was checked against a measurement. In r²SCAN+rVV10, and mostly in Mo and W dichalcogenides, a cell about twice as large moved formation energies and levels by 0.02 eV on average (under 1% of the mean energy or gap), though a shallow carrier's can move by 0.2. In that functional VASP repeated 49 formation energies to 0.02 eV on average (0.7% of their mean size), and 99 levels to under 0.01 eV (0.3% of the gap). In 59 cases from across this kind, a search with three times the starts found an HSE06 state that was over 0.1 eV lower (4% of a typical gap) at 10 of 195 charges, by up to 0.85 eV, though at none in a Mo or W dichalcogenide.", "definitions": "A defect counts as named while its guests stay near their sites and no other atom leaves its own by most of a bond. Other defects of the same atoms, such as swaps, weren't searched in full. Charge transition levels are thermodynamic, between the lowest shapes and spins found at each charge, and include the weakly screened energy of charging a sheet in vacuum. Of the band gaps, only the screened hybrid's and G₀W₀'s have that energy too, so a level just beyond another method's edge (a negative depth) can be inside a free sheet's gap. The screened hybrid's depths can be a few tenths of an eV too large, as its gap is mostly wider than G₀W₀'s and lacks spin–orbit coupling. A substrate or a dielectric would narrow the gap, and make donors and acceptors shallower. A carrier spreads over the cell if its mean weight on the outer half of the atoms is over 60% of that on all. A charge that is only such a carrier isn't counted, and a method that doesn't hold a charge has no value for its levels. A defect that is positive at mid-gap acts as a donor, and one that is negative as an acceptor, while a neutral one may still be a deep trap. There two charges are given where a level lies within 0.1 eV, and a neutral defect's spread carrier counts as given up. The screening length is 2π times the in-plane polarisability. One-electron levels are Kohn–Sham eigenvalues above that method's valence band, aligned by the far atoms with no charge correction. They're among the ten bands on either side of the last filled one, less those that spread over the cell. Without spin or spin–orbit coupling each holds two electrons. HSE06's solid reservoirs have r²SCAN+rVV10's cells, which are scaled to its own minimum unless they hold layers, chains or molecules. In a limit that is rich in one of the host's elements, the monolayer sets the other's, and no further compound is considered. A method in which the monolayer is unstable against its elements has no such limits. Heights count from the bent sheet, and nearest atoms are in Å from the defect's middle, with z along the normal. Moments are Hirshfeld's. A small v is a vacancy.", "notes": ["HSE06 suits metals poorly, so its formation energies that rest on metallic Pt are less sure, though the levels don't rest on that. In HSE06, r²SCAN+rVV10 and rev-vdW-DF2 that metal has a cohesion of about 4.9, 6.1 and 5.9 eV an atom.", "v_Se–v_Se(across)(+2) fits the model of its charge poorly, so its correction is less sure.", "v_Se–v_Se(across)(0) has opposed moments in HSE06, which favours them, so it may be a broken-symmetry stand-in for the true spin state. Its largest moment is 0.3 μB there, and 0.0 in r²SCAN+rVV10.", "In HSE06 the level to the charge -2 lies well inside the conduction band, and isn't listed."], "host_values": {"lattice_constants_Å": {"HSE06": [3.692], "r²SCAN+rVV10": [3.684], "rev-vdW-DF2": [3.719]}, "bonds_in_HSE06_Å": {"Pt–Se": [2.5]}, "band_gap_eV": {"HSE06": 1.98, "screened hybrid": 2.47, "r²SCAN+rVV10": 1.57, "rev-vdW-DF2": 1.3, "r²SCAN+rVV10 with spin–orbit coupling": 1.4, "G₀W₀ from r²SCAN, on HSE06's structure": 2.35}, "valence_band_from_the_vacuum_eV": {"HSE06": -6.13, "screened hybrid": -6.44, "r²SCAN+rVV10": -5.95, "rev-vdW-DF2": -5.86, "r²SCAN+rVV10 with spin–orbit coupling": -5.75}, "static_screening_length_in_r²SCAN+rVV10_Å": 45.9, "formation_energy_eV_per_formula_unit": {"HSE06": -1.55, "r²SCAN+rVV10": -1.06, "rev-vdW-DF2": -0.88}}, "formation_energy_when_neutral_eV": {"caution": "Some of these results are doubtful; see the notes after them.", "from solid Se (P3_121)": {"HSE06": 4.62, "r²SCAN+rVV10": 4.58, "rev-vdW-DF2": 4.06, "r²SCAN+rVV10 in the large cell": 4.71}, "Pt-rich": {"HSE06": 3.06, "r²SCAN+rVV10": 3.52, "rev-vdW-DF2": 3.18}, "Se-rich": {"HSE06": 4.62, "r²SCAN+rVV10": 4.58, "rev-vdW-DF2": 4.06}, "notes_on_the_results": {"caution": ["The defect overlaps its images, so this value depends on the cell's size. In r²SCAN+rVV10 it moves by +0.26 eV from Γ to the zone's boundary."]}}, "energy_to_part_it_into_its_two_neutral_defects_eV": {"HSE06": -0.43, "r²SCAN+rVV10": -0.45, "rev-vdW-DF2": -0.41}, "charge_with_the_Fermi_level_at_mid_gap": {"HSE06": "0", "screened hybrid": "0", "r²SCAN+rVV10": "0", "rev-vdW-DF2": "0"}, "charges_stable_within_the_gap": {"HSE06": [1, 0, -1], "screened hybrid": [1, 0, -1]}, "charge_transition_levels": [{"transition": "(+2/+1)", "from_the_vacuum_eV": {"HSE06": -6.4, "screened hybrid": -6.5, "r²SCAN+rVV10": -6.55, "rev-vdW-DF2": -6.51, "r²SCAN+rVV10 with spin–orbit coupling": -6.53, "r²SCAN+rVV10 in the large cell": -6.58}, "above_the_valence_band_eV": {"HSE06": -0.27, "screened hybrid": -0.06, "r²SCAN+rVV10": -0.6, "rev-vdW-DF2": -0.65, "r²SCAN+rVV10 with spin–orbit coupling": -0.78, "r²SCAN+rVV10 in the large cell": -0.63}, "below_the_conduction_band_eV": {"HSE06": 2.25, "screened hybrid": 2.53, "r²SCAN+rVV10": 2.17, "rev-vdW-DF2": 1.95, "r²SCAN+rVV10 with spin–orbit coupling": 2.18, "r²SCAN+rVV10 in the large cell": 2.2}}, {"transition": "(+1/0)", "from_the_vacuum_eV": {"HSE06": -5.68, "screened hybrid": -5.72, "r²SCAN+rVV10": -5.75, "rev-vdW-DF2": -5.75, "r²SCAN+rVV10 with spin–orbit coupling": -5.74, "r²SCAN+rVV10 in the large cell": -5.79}, "above_the_valence_band_eV": {"HSE06": 0.46, "screened hybrid": 0.72, "r²SCAN+rVV10": 0.2, "rev-vdW-DF2": 0.11, "r²SCAN+rVV10 with spin–orbit coupling": 0.01, "r²SCAN+rVV10 in the large cell": 0.16}, "below_the_conduction_band_eV": {"HSE06": 1.52, "screened hybrid": 1.75, "r²SCAN+rVV10": 1.37, "rev-vdW-DF2": 1.19, "r²SCAN+rVV10 with spin–orbit coupling": 1.38, "r²SCAN+rVV10 in the large cell": 1.41}}, {"transition": "(0/-1)", "from_the_vacuum_eV": {"HSE06": -4.78, "screened hybrid": -4.78, "r²SCAN+rVV10": -4.68, "rev-vdW-DF2": -4.66, "r²SCAN+rVV10 with spin–orbit coupling": -4.63, "r²SCAN+rVV10 in the large cell": -4.63}, "above_the_valence_band_eV": {"HSE06": 1.35, "screened hybrid": 1.66, "r²SCAN+rVV10": 1.27, "rev-vdW-DF2": 1.2, "r²SCAN+rVV10 with spin–orbit coupling": 1.12, "r²SCAN+rVV10 in the large cell": 1.32}, "below_the_conduction_band_eV": {"HSE06": 0.63, "screened hybrid": 0.81, "r²SCAN+rVV10": 0.3, "rev-vdW-DF2": 0.1, "r²SCAN+rVV10 with spin–orbit coupling": 0.28, "r²SCAN+rVV10 in the large cell": 0.25}}], "agreement_of_the_methods": "HSE06, r²SCAN+rVV10 and rev-vdW-DF2 agree on the sign of the formation energy from the elements, and span 0.56 eV, or 12% of the largest. HSE06, screened hybrid, r²SCAN+rVV10 and rev-vdW-DF2 agree on its charge at mid-gap. From the vacuum, the 4 functionals' (+2/+1) levels span 0.15 eV, or 8% of HSE06's gap. From the vacuum, the 4 functionals' (+1/0) levels span 0.07 eV, or 4% of HSE06's gap. From the vacuum, the 4 functionals' (0/-1) levels span 0.12 eV, or 6% of HSE06's gap.", "states": [{"charge": 2, "method": "HSE06", "net_spin_μB": 0, "structure": "A site of Se is empty, and around it Pt–Pt is 3.44 and 3.63 (×2) Å, against 3.69 Å in the perfect sheet. A site of Se is empty, and around it Pt–Pt is 3.44 and 3.63 (×2) Å, against 3.69 Å in the perfect sheet. The two sites are 3.36 Å apart.", "one_electron_levels_in_the_gap_eV": {"HSE06": ["0.16: filled, 60% on Se, 40% on Pt", "0.85: empty, 65% on Se, 35% on Pt", "1.32: empty, 59% on Se, 41% on Pt", "1.61: empty, 57% on Se, 43% on Pt", "1.71: empty, 55% on Se, 45% on Pt"], "r²SCAN+rVV10 with spin–orbit coupling": ["0.23 (×2): empty", "0.66 (×2): empty", "0.97 (×2): empty", "1.09 (×2): empty"]}, "charge_correction_eV": 2.85, "nearest_atoms": ["Pt -0.86 -1.49 0.00", "Pt 0.86 1.49 0.00", "Pt -2.77 1.60 -0.10", "Pt 2.77 -1.60 0.10", "Se -0.90 2.58 -1.33", "Se -2.68 -0.51 -1.33", "Se 0.90 -2.58 1.33", "Se 2.68 0.51 1.33", "Se 0.90 3.61 1.20", "Se -0.90 -3.61 -1.20", "Se 2.68 2.59 -1.20", "Se -2.68 -2.59 1.20", "Se -2.74 3.68 1.27", "Se 2.74 -3.68 -1.26", "Se 4.56 -0.54 -1.27", "Se -4.56 0.54 1.27"], "next_states_found": [{"higher_by_eV": {"HSE06": 0.19}, "net_spin_μB": 2, "structure": "A site of Se is empty, and around it Pt–Pt is 3.64 Å, against 3.69 Å in the perfect sheet. A site of Se is empty, and around it Pt–Pt is 3.64 Å, against 3.69 Å in the perfect sheet. The two sites are 3.36 Å apart."}]}, {"charge": 1, "method": "HSE06", "net_spin_μB": 1, "structure": "A site of Se is empty, and around it Pt–Pt is 3.39 and 3.59 (×2) Å, against 3.69 Å in the perfect sheet. A site of Se is empty, and around it Pt–Pt is 3.39 and 3.58 (×2) Å, against 3.69 Å in the perfect sheet. The two sites are 3.36 Å apart.", "largest_moments_μB": ["Pt 0.11", "Pt 0.10", "Se 0.09", "Se 0.09", "Se 0.08", "Se 0.08", "Se 0.06"], "one_electron_levels_in_the_gap_eV": {"HSE06": ["0.18: up, filled, 58% on Se, 42% on Pt", "0.56: up, filled, 66% on Se, 34% on Pt", "1.17: up, empty, 58% on Se, 42% on Pt", "1.58: up, empty, 57% on Se, 43% on Pt", "1.71: up, empty, 55% on Se, 45% on Pt", "0.32: down, filled, 56% on Se, 45% on Pt", "0.99: down, empty, 63% on Se, 37% on Pt", "1.53: down, empty, 58% on Se, 42% on Pt", "1.77: down, empty, 57% on Se, 43% on Pt", "1.83: down, empty, 56% on Se, 44% on Pt"], "r²SCAN+rVV10 with spin–orbit coupling": ["0.02: filled", "0.10: filled", "0.19: filled", "0.37: empty", "0.66: empty", "0.88: empty", "1.01: empty", "1.12 (×2): empty", "1.19: empty"]}, "charge_correction_eV": 0.71, "nearest_atoms": ["Pt -0.85 -1.47 0.00", "Pt 0.85 1.47 0.00", "Pt -2.74 1.58 -0.09", "Pt 2.74 -1.58 0.09", "Se -0.89 2.57 -1.34", "Se -2.67 -0.51 -1.34", "Se 0.89 -2.57 1.34", "Se 2.67 0.51 1.35", "Se 0.90 3.61 1.23", "Se 2.68 2.58 -1.23", "Se -2.68 -2.58 1.23", "Se -0.89 -3.61 -1.23", "Se -2.73 3.67 1.27", "Se 2.73 -3.67 -1.27", "Se 4.54 -0.53 -1.27", "Se -4.54 0.53 1.27"], "next_states_found": [{"higher_by_eV": {"HSE06": 0.16}, "net_spin_μB": 3, "structure": "A site of Se is empty, and around it Pt–Pt is 3.66 (×2) and 3.69 Å, against 3.69 Å in the perfect sheet. A site of Se is empty, and around it Pt–Pt is 3.66 (×2) and 3.69 Å, against 3.69 Å in the perfect sheet. The two sites are 3.36 Å apart."}]}, {"charge": 0, "method": "HSE06", "net_spin_μB": 0, "structure": "A site of Se is empty, and around it Pt–Pt is 3.42 and 3.58 (×2) Å, against 3.69 Å in the perfect sheet. A site of Se is empty, and around it Pt–Pt is 3.42 and 3.58 (×2) Å, against 3.69 Å in the perfect sheet. The two sites are 3.36 Å apart.", "largest_moments_μB": ["Pt 0.34", "Pt -0.34", "Se 0.19", "Se -0.19", "Se -0.19", "Se 0.19"], "one_electron_levels_in_the_gap_eV": {"HSE06": ["0.40: up, filled, 54% on Se, 46% on Pt", "0.53: up, filled, 66% on Se, 34% on Pt", "1.38: up, empty, 56% on Se, 44% on Pt", "1.85 (×2): up, empty, 55% on Se, 45% on Pt", "0.40: down, filled, 54% on Se, 46% on Pt", "0.53: down, filled, 66% on Se, 34% on Pt", "1.38: down, empty, 56% on Se, 44% on Pt", "1.85 (×2): down, empty, 55% on Se, 45% on Pt"], "r²SCAN+rVV10 with spin–orbit coupling": ["0.16 (×2): filled", "0.33 (×2): filled", "0.89 (×2): empty", "1.15 (×2): empty", "1.21 (×2): empty"]}, "nearest_atoms": ["Pt -0.86 -1.48 0.00", "Pt 0.86 1.48 0.00", "Pt -2.73 1.57 -0.08", "Pt 2.73 -1.57 0.08", "Se -0.89 2.58 -1.32", "Se 0.89 -2.58 1.33", "Se -2.68 -0.52 -1.33", "Se 2.68 0.52 1.33", "Se -2.72 -2.60 1.27", "Se 2.72 2.60 -1.27", "Se 0.89 3.66 1.27", "Se -0.89 -3.66 -1.27", "Se -2.72 3.67 1.28", "Se 2.72 -3.67 -1.28", "Se 4.54 -0.52 -1.28", "Se -4.54 0.52 1.28"], "next_states_found": [{"higher_by_eV": {"HSE06": 0.08}, "net_spin_μB": 2, "structure": "A site of Se is empty, and around it Pt–Pt is 3.51 and 3.62 (×2) Å, against 3.69 Å in the perfect sheet. A site of Se is empty, and around it Pt–Pt is 3.51 and 3.62 (×2) Å, against 3.69 Å in the perfect sheet. The two sites are 3.36 Å apart."}]}, {"charge": -1, "method": "HSE06", "net_spin_μB": 1, "structure": "A site of Se is empty, and around it Pt–Pt is 3.53 and 3.61 (×2) Å, against 3.69 Å in the perfect sheet. A site of Se is empty, and around it Pt–Pt is 3.53 and 3.61 (×2) Å, against 3.69 Å in the perfect sheet. The two sites are 3.36 Å apart.", "largest_moments_μB": ["Pt 0.48", "Pt 0.48", "Se -0.23", "Se -0.23", "Pt -0.22", "Pt -0.22", "Se 0.22"], "one_electron_levels_in_the_gap_eV": {"HSE06": ["0.43: up, filled, 69% on Se, 31% on Pt", "0.53: up, filled, 52% on Se, 48% on Pt", "0.62: up, filled, 62% on Se, 38% on Pt", "1.85: up, empty, 56% on Se, 44% on Pt", "0.41: down, filled, 58% on Se, 42% on Pt", "0.72: down, filled, 62% on Se, 38% on Pt", "1.85 (×2): down, empty, 55% on Se, 46% on Pt"], "r²SCAN+rVV10 with spin–orbit coupling": ["0.29: filled", "0.33 (×2): filled", "0.53: filled", "0.69: filled", "1.20 (×2): empty", "1.27: empty", "1.31 (×2): empty"]}, "charge_correction_eV": 0.74, "nearest_atoms": ["Pt -0.88 -1.53 0.00", "Pt 0.88 1.53 0.00", "Pt -2.72 1.57 -0.06", "Pt 2.72 -1.57 0.06", "Se -0.88 2.58 -1.31", "Se -2.68 -0.53 -1.31", "Se 0.88 -2.58 1.31", "Se 2.68 0.53 1.31", "Se -2.74 3.68 1.27", "Se 2.74 -3.68 -1.27", "Se 4.55 -0.53 -1.27", "Se -4.55 0.53 1.27", "Se 0.89 3.70 1.29", "Se 2.76 2.62 -1.29", "Se -2.76 -2.62 1.29", "Se -0.89 -3.70 -1.29"], "next_states_found": [{"higher_by_eV": {"HSE06": 0.29}, "net_spin_μB": 3, "structure": "A site of Se is empty, and around it Pt–Pt is 3.51 and 3.70 (×2) Å, against 3.69 Å in the perfect sheet. A site of Se is empty, and around it Pt–Pt is 3.51 and 3.55 (×2) Å, against 3.69 Å in the perfect sheet. The two sites are 3.36 Å apart."}]}], "run_times": ["r²SCAN+rVV10 single point in our DFT code (36 atoms): 16 s on 4 vCPUs (AMD EPYC).", "r²SCAN+rVV10 rough relaxations of the search, up to eight in turn, in our DFT code, 19 runs (34 atoms): 40 to 890 s each on 4 vCPUs (AMD EPYC, Intel Xeon).", "relaxations with a learned potential, and not DFT (34 atoms): 4 s on one shared H100.", "relaxations with the learned potential PET-MAD, and not DFT (34 atoms): 44 s on 16 vCPUs (Intel Xeon).", "r²SCAN+rVV10 single point in our DFT code, 7 runs (73 to 75 atoms): 33 to 138 s each on 16 vCPUs (AMD EPYC).", "r²SCAN+rVV10 relaxation in our DFT code, 13 runs (73 atoms): 80 to 1,310 s each on 16 vCPUs (AMD EPYC, Intel Xeon).", "HSE06 single point in our DFT code (75 atoms): 15 s on one H200.", "HSE06 relaxation in our DFT code, 7 runs (73 atoms): 14 to 29 s each on one H200.", "HSE06 relaxation in our DFT code, 6 runs (73 atoms): 147 to 352 s each on 16 vCPUs (AMD EPYC, Intel Xeon).", "HSE06 search for a lower electronic state in our DFT code, 5 runs (73 atoms): 25 to 143 s each on one H200.", "r²SCAN+rVV10 search for a lower electronic state in our DFT code, 5 runs (73 atoms): 193 to 391 s each on 16 vCPUs (AMD EPYC).", "screened hybrid single point in our DFT code (75 atoms): 23 s on one H200.", "screened hybrid single point with a search for a lower electronic state in our DFT code, 5 runs (73 atoms): 43 to 98 s each on one H200.", "rev-vdW-DF2 single point in our DFT code (75 atoms): 21 s on 16 vCPUs (AMD EPYC).", "rev-vdW-DF2 relaxation with a search for a lower electronic state in our DFT code, 5 runs (73 atoms): 55 to 180 s each on 16 vCPUs (AMD EPYC).", "r²SCAN+rVV10 spin–orbit single point in our DFT code (75 atoms): 12 s on one H100.", "r²SCAN+rVV10 spin–orbit single point with a search for a lower electronic state in our DFT code, 3 runs (73 atoms): 18 to 28 s each on one H200.", "r²SCAN+rVV10 single point in our DFT code (192 atoms): 16 s on one H200.", "r²SCAN+rVV10 relaxation in our DFT code, 4 runs (190 atoms): 17 to 30 s each on one H200.", "r²SCAN+rVV10 spin–orbit single point with a search for a lower electronic state in our DFT code (73 atoms): 31 s on one H100.", "r²SCAN+rVV10 spin–orbit single point with a search for a lower electronic state in our DFT code (73 atoms): 525 s on 32 vCPUs (AMD EPYC).", "r²SCAN+rVV10 relaxation in our DFT code (190 atoms): 354 s on 32 vCPUs (AMD EPYC)."]}